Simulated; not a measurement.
{"formula": "RbY(TeO3)2", "space_group": "Pnma", "property": "relaxed structure and ground state", "method": {"name": "LDA", "program": "dft", "in_general": "The crystal is relaxed with density functional theory in a plane-wave PAW code, using LDA, the local density approximation, with spin. DFT starts from a learned potential's guess (PET-MAD or PET-OMat) where that lies near the starting structure, and from the starting structure too where the guess goes far. A few collinear magnetic orders are tried wherever a moment survives, and the relaxation keeps the starting symmetry unless such an order lowers it. All this is at 0 K, for perfectly ordered crystals, without zero-point energy, spin–orbit coupling, a Hubbard U or long-range dispersion forces.", "caveats": ["Its PAW files were made for PBE, and in tests two programs' LDA formation energies typically differed by 0.01 eV per atom, and by 0.02 in oxides."]}, "values": {"volume_Å3_per_atom": 16.3, "density_g_per_cm3": 5.35, "formation_energy_eV_per_atom": -2.135, "band_gap_eV": 2.76, "least_direct_gap_eV": 2.76, "magnetic_order": "none"}, "structure": {"cell": {"a": 13.243, "b": 6.049, "c": 8.14}, "sites": [["Rb", "4c", 0.1444, 0.25, 0.0185], ["Y", "4c", 0.4168, 0.25, 0.7735], ["Te", "4c", 0.188, 0.25, 0.5012], ["Te", "4c", 0.4129, 0.25, 0.2228], ["O", "4c", 0.3294, 0.25, 0.5362], ["O", "4c", 0.4857, 0.25, 0.0231], ["O", "8d", 0.0195, 0.5111, 0.8152], ["O", "8d", 0.1914, 0.013, 0.3548]], "relaxed_in": "LDA", "starting_structure": "a measured one from the Crystallography Open Database", "before_relaxation": {"space_group": "Pnma", "cell": {"a": 13.728, "b": 6.041, "c": 8.632}, "sites": [["Rb", "4c", 0.1349, 0.25, 0.0065], ["Y", "4c", 0.4079, 0.25, 0.7876], ["Te", "4c", 0.1952, 0.25, 0.5048], ["Te", "4c", 0.4224, 0.25, 0.2177], ["O", "4c", 0.3275, 0.25, 0.5574], ["O", "4c", 0.4779, 0.25, 0.0215], ["O", "8d", 0.0092, 0.5141, 0.8013], ["O", "8d", 0.1981, 0.0138, 0.3682]]}}, "measured": ["Measured at 298 K: a = 13.728 Å, b = 6.041 Å and c = 8.632 Å (Kim et al., Inorganic Chemistry, 2014; COD 4341955). The relaxed volume is 8.9% smaller. In the measured cell, the relaxed fractional coordinates put every atom within 0.19 Å of its measured place."], "notes_on_the_results": {"notes": ["Relaxed RbY(TeO₃)₂: space group Pnma, 40 atoms in the primitive cell, 16.30 Å³ per atom, 5.35 g/cm³", "Neighbours: Rb has 10 O at 2.82 to 3.15 Å. Y has 6 O at 2.21 to 2.25 Å [YO₆ octahedron, angles 86 to 93°]. Te1 and Te2 have 3 O at 1.86 to 1.89 Å [TeO₃ trigonal pyramid]. O1, O3 and O4 have 1 Te at 1.86 to 1.89 Å, 1 Y at 2.21 to 2.25 Å and 2 Rb at 2.82 to 3.15 Å. O2 has 1 Te at 1.89 Å and 1 Y at 2.23 Å. The shortest Rb–Y distance is 3.76 Å.", "Formation energy: −2.135 eV per atom, from bcc Rb (space group Im-3m), hcp Y (space group P6_3/mmc), trigonal Te (space group P3_121) and O₂ molecules.", "Magnetism: no moments survive from a start with parallel spins.", "Band gap (LDA): 2.76 eV, direct, at Γ."]}, "run_times": {"this_calculation": ["The learned potential PET-MAD, first guess at the structure, which DFT may not use (40 atoms): 11 s on 4 vCPUs (Intel Xeon).", "LDA single point (40 atoms, 18 k-points, spin-polarised): 28 s on 4 vCPUs (AMD EPYC).", "LDA single point (40 atoms, 60 k-points): 18 s on 16 vCPUs (Intel Xeon).", "LDA relaxation (40 atoms, 18 k-points, 9 steps): 13 s on 16 vCPUs (AMD EPYC).", "LDA single point with band energies (40 atoms, 18 k-points, bands at 36 k-points): 12 s on 16 vCPUs (AMD EPYC).", "LDA single point with band energies (40 atoms, 18 k-points, bands at 4 k-points): 36 s on 4 vCPUs (Intel Xeon).", "Together these used 16 vCPU-minutes."]}}